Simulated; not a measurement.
{"formula": "Rb3Zn2MnF9", "space_group": "P-3m1", "property": "effective masses", "method": {"name": "r²SCAN+U without spin–orbit coupling or phonons, as the bare bands' conductivity masses, averaged over each edge's carriers at 300 K", "program": "The DFT code and BoltzTraP2 26.3.1", "known_error": "We have no test on magnets, whose masses depend strongly on the functional and the U."}, "notes": ["A carrier's mass is the harmonic mean over directions.", "The distance to the next band is the least at one k-point, among the states within 0.1 eV of the edge.", "The masses are averaged over magnetic domains.", "The moments are held in their order, which a real crystal may have lost at 300 K. Another order, even of nearly the same energy, can halve or double a heavy mass.", "These masses can depend strongly on the U, and with the same U two codes differed by a quarter in one of our tests. Real carriers in such a crystal may hop as small polarons, which are left out.", "The remaining notes are on the crystal's structure and ground state.", "In our tests on five chlorides and bromides, the gap in r²SCAN with a U was up to 1.5 eV too narrow. We have tested no fluoride, whose gap may be several eV too narrow.", "r²SCAN+U can choose the wrong magnetic order, or give one to a crystal that really has none."], "values": {"electron_mass_mₑ": 0.48, "electron_masses_by_direction_mₑ": {"in the ab plane": 0.47, "along c": 0.49}, "electron_density_of_states_mass_mₑ": 0.47, "effective_density_of_conduction_states_at_300_K_per_cm3": 8.2e+18, "distance_to_the_next_conduction_band_of_its_spin_eV": 1.78, "hole_mass_mₑ": 2.5, "hole_masses_by_direction_mₑ": {"in the ab plane": 2.2, "along c": 3.7}, "hole_density_of_states_mass_mₑ": 4.1, "effective_density_of_valence_states_at_300_K_per_cm3": 2.1e+20, "distance_to_the_next_valence_band_of_its_spin_eV": 0.11}, "structure": {"cell": {"a": 5.869, "c": 7.191}, "sites": [["Rb", "1a", 0, 0, 0], ["Rb", "2d", "1/3", "2/3", 0.3318], ["Zn", "2d", "1/3", "2/3", 0.8371], ["Mn", "1b", 0, 0, 0.5], ["F", "3e", 0.5, 0, 0], ["F", "6i", 0.1701, 0.8299, 0.6715]], "relaxed_in": "r²SCAN+U (U = 1.7 eV on Mn)", "starting_structure": "a calculated one from the Alexandria database"}, "ground_state": {"method": "r²SCAN+U", "program": "dft", "energy_above_hull_meV_per_atom": 0, "magnetic_order": "antiferromagnetic"}, "notes_on_the_results": {"notes": ["The magnetic cell is twice as large as the crystal's primitive cell. That folds the bands, so the next band can be the same one, brought from another wavevector."]}, "run_times": {"this_property": ["r²SCAN+U single point with band energies, 6 runs (30 atoms, 144 k-points, spin-polarised): from 21 s (bands at 1 k-point) to 3.6 min (bands at 320 k-points) on 16 vCPUs (Intel Xeon), summing to 13 min.", "BoltzTraP2, band interpolation and Boltzmann transport (30 atoms, 6 bands, 482 irreducible k-points): 3 s on 4 vCPUs (AMD EPYC).", "Together these used 3.4 vCPU-hours."]}}